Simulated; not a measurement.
{"formula": "BaPuS3", "space_group": "Pnma", "property": "magnetic ground state among collinear orders", "method": {"name": "r²SCAN+rVV10", "program": "dft", "known_error": "On compounds of Ce, Yb and the actinides in our tests, it told rightly whether a magnet has a net moment or is an antiferromagnet in 29 of 41, and gave moments to 30 of 43 that have no magnetic order."}, "notes": ["The moments are spins alone, and a site's is that within a sphere whose radius is about 0.4 of its atom's shortest bond.", "A label such as S1 counts that element's sites, in the structure's order.", "The values with spin–orbit coupling rest on a further run, with no atom moved and the spins started along c. All the others leave it out. A small change in an actinide's spin doesn't show that the coupling matters little.", "A partly filled 5f shell has several states in r²SCAN, and a calculation can end in one that is up to 0.1 eV per atom above the lowest, with another gap and another ranking of the magnetic orders.", "The moments on plutonium are the spins alone, without the orbital moment, which opposes the spin and is usually as large or larger. The real moments on plutonium, and their order, may be quite different, or they may vanish.", "r²SCAN puts the filled 5f levels of plutonium too high and the empty ones too low, so the real gap may be much wider than r²SCAN's."], "caution": "Some of these results are doubtful; see the notes after them.", "structure": {"cell": {"a": 7.494, "b": 10.299, "c": 7.119}, "sites": [["Ba", "4c", 0.0629, 0.25, 0.4827], ["Pu", "4a", 0, 0, 0], ["S", "4c", 0.476, 0.25, 0.5851], ["S", "8d", 0.2013, 0.5435, 0.699]], "relaxed_in": "r²SCAN+rVV10", "starting_structure": "a calculated one from the Alexandria database"}, "values": {"magnetic_order": "ferromagnetic", "kind_of_order_is_decided_in_this_method": true, "net_moment_μB_per_formula_unit": 4.0, "magnetisation_T": 0.34, "site_moments_μB": {"Pu": 3.97, "S1": -0.09, "S2": -0.09}, "with_spin_orbit": {"sizes_of_spin_moments_μB": {"Pu": 3.77}, "net_spin_moment_μB_per_formula_unit": 3.86}, "without_it_on_the_same_k_points": {"sizes_of_spin_moments_μB": {"Pu": 3.97}, "net_spin_moment_μB_per_formula_unit": 4.0}, "list_of_orders": [{"order": "parallel spins", "energy_meV_per_magnetic_atom": 0}, {"order": "spins opposed in none of the Pu–Pu pairs at 5.15 Å, 1/4 at 5.17 Å and half at 7.49 Å", "energy_meV_per_magnetic_atom": 7.0}, {"order": "spins opposed in half of the Pu–Pu pairs at 5.15 Å, none at 5.17 Å and none at 7.49 Å", "energy_meV_per_magnetic_atom": 7.4}, {"order": "spins opposed in none of the Pu–Pu pairs at 5.15 Å, half at 5.17 Å and all at 7.49 Å", "energy_meV_per_magnetic_atom": 12.3}, {"order": "spins opposed in all of the Pu–Pu pairs at 5.15 Å, all at 5.17 Å and none at 7.49 Å", "energy_meV_per_magnetic_atom": 40}]}, "ground_state": {"method": "r²SCAN+rVV10", "program": "dft", "energy_above_hull_meV_per_atom": 0}, "notes_on_the_results": {"notes": ["A run with spin–orbit coupling can settle in several states, so it was started both afresh and from the saved density of a run without the coupling. The two ended 3 meV per Pu atom apart, which is too close to rank. The values with the coupling are those of the start from the density, and the fresh start had a gap of 0.61 eV. These starts can't rule out a still lower state. Each run that read the density was on the DFT code, and its time includes a repeat of the run that saved it.", "By their coarse meshes of k-points, the list's energies can be several meV off.", "The pairs that S bridges at over 140° are Pu–S–Pu at 5.15 Å (152°) and 5.17 Å (150°).", "This is the lowest state found from 17 collinear starts. The list's distances and energies, per Pu, are from rougher runs with fewer k-points, on the structure relaxed from parallel spins. With the full k-points, and relaxed only where that promised a gain, the best other state of short period (spins opposed in none of the pairs at 5.15 Å, half at 5.17 Å and all at 7.49 Å) lies 12.6 meV per Pu higher. An order that turns over less often, as with two layers up and two down, or unevenly, as with one spin in four, lies closer to parallel spins, at +7.3 meV per Pu with the full k-points, but isn't counted as the best other state. The list leaves out further states, from +13.0 up."]}}